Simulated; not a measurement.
{"formula": "RbDyS2", "space_group": "R-3m", "property": "point defect", "of": {"defect": "Mg on Dy's site"}, "method": {"name": "r²SCAN+rVV10 supercell at one k-point, searched from several starting structures in PBEsol, corrected for its size, and set against HSE06's band edges", "program": "VASP 6.6.1, with our DFT code for the band edges and the permittivity, and pydefect 0.10.1 for the correction", "known_error": "Twenty-four acceptors' levels were 0.26 eV from measured ones on average, and mostly too deep, and localised holes were up to 0.8 eV too deep; formation energies were 0.5 eV off for Schottky and Frenkel pairs, nearly all in halides, and a like calculation of neutral oxygen vacancies was 0.8 eV off."}, "notes": ["Charges from +1 to −1 were calculated, in a supercell of 48 atoms whose images lie 11.3 Å apart. There, at one mean-value k-point, away from Γ, VASP relaxed nine defect structures with PBEsol, and then, with r²SCAN+rVV10, the best at each charge that the defect held. A relaxation stops, often at its first step in the second functional, once it is predicted to gain under 4 meV more in the first or 8 meV in the second, and that gain is counted. One that runs out of steps may have up to 50 meV left. The size correction (after Kumagai and Oba) uses a static permittivity of 7.3 to 13.0 by axis.", "The remaining notes are on the crystal's structure and ground state.", "Dy is calculated as trivalent, with its 4f electrons held in the core, so their moment and levels are left out. Its PAW file is pslibrary's, regenerated with an added f projector that was set by agreement with VASP.", "The gap in r²SCAN+rVV10 is usually too narrow, but the 4f levels that are left out, above all Pr's and Tb's, can really lie inside a wide gap, and make the real one narrower still."], "caution": "Some of these results are doubtful; see the notes after them.", "structure": {"cell": {"a": 4.036, "c": 22.828}, "sites": [["Rb", "3a", 0, 0, 0], ["Dy", "3b", 0, 0, 0.5], ["S", "6c", 0, 0, 0.2312]], "relaxed_in": "r²SCAN+rVV10", "starting_structure": "a measured one from the Crystallography Open Database"}, "values": {"host_band_gap_eV": 3.19, "stable_charges": [1, 0, -1], "transition_levels": [{"charges": "+1/0", "above_valence_band_eV": null, "below_conduction_band_eV": null}, {"charges": "0/-1", "above_valence_band_eV": 0.62, "below_conduction_band_eV": 2.57, "kind": "hole localised at the defect"}], "formation_energy_with_fermi_level_at_valence_band_top_eV": {"+1": 1.03, "0": 1.32, "-1": 1.94}, "formation_energy_with_fermi_level_in_mid_gap_eV": 0.35, "growth_for_these_energies": {"favours_the_defect": "most", "chemical_potentials_from_elements_at_0_K_eV": {"Mg": -3.08, "Dy": -6.13}, "in_equilibrium_with": ["solid MgS from the Materials Project", "solid Rb₂S₃ from the Materials Project", "solid Rb₂Mg₃S₄ (structure by analogy)"]}, "unpaired_electrons_outside_4f_shells": {"+1": 0, "0": 1, "-1": 0}, "capture_of_a_carrier": {"charge_before": 0, "captures": "electron", "zero_phonon_line_eV": 2.57, "relaxation_energy_eV": 0.82, "mean_phonon_energy_meV": 25, "huang_rhys_factor": 32.2, "classical_barrier_to_nonradiative_capture_eV": 0.94, "emission_peak_if_radiative_eV": 1.76, "emission_width_at_300_K_eV": 0.5}}, "ground_state": {"method": "r²SCAN+rVV10", "program": "our DFT code", "energy_above_hull_meV_per_atom": 0, "magnetic_order_without_4f_moments": "none"}, "notes_on_the_results": {"notes": ["Aligned by the mean electrostatic potential, HSE06's valence-band top lies 0.36 eV below r²SCAN+rVV10's, and its conduction-band bottom 0.23 eV above r²SCAN+rVV10's, whose gap is 2.61 eV with the supercell's settings. The 4f electrons of Dy are held in the core, so any band edge, level or trapping that they would bring is left out. Unless it is said below, a deep level stays put while those edges move, so its depth changes by that edge's shift.", "The level (+1/0) isn't settled, since if the localised hole comes out too deep, it comes out too near the valence band. The crossing (+1/−1) doesn't depend on that, and lies 0.46 eV above the valence-band top. At the level (0/−1) the hole is localised on a pair of S that were 3.71 Å apart. Its energy is taken from the orbital that it empties, in the distorted cell with that orbital filled, since r²SCAN would spread it out, and moves with the valence-band top from r²SCAN to HSE06.", "At a charge of −1, it has 6 S at 2.72 to 2.75 Å, where Dy had 6 S at 2.76 Å. At a charge of +1, it has 6 S at 2.47 to 2.81 Å, where Dy had 6 S at 2.76 Å, and lies 0.5 Å off the site, and 2 S atoms have moved 0.8 Å towards the defect's site, and two S have formed a bond of 2.15 Å. At a charge of 0 the defect has the localised hole. It is shared by two S, which close from 3.71 to 3.22 Å and hold 37% of its orbital each.", "At a charge of 0 the defect can capture an electron from the conduction-band bottom, which frees 2.57 eV. The atoms then move, by 3.7 amu^½ Å in mass-weighted distance, and give 0.82 eV to phonons, so the emission peaks at 1.76 eV. Of that relaxation, 0.22 eV is the correction for the cell's size, mostly for the ions' polarisation beyond it. The motion and its forces are only those within the cell. By the forces that set off that motion, the phonons' mean energy is 25 meV, and so the Huang–Rhys factor is 32. That makes the band 0.34 eV wide at half its height in the cold, and 0.50 eV at 300 K. The two states' parabolas cross 0.94 eV up, which is the classical barrier to capture without light. Any error in HSE06's gap passes into these energies. Stiff modes rule the phonons' mean energy, so the Huang–Rhys factor is a lower bound. In our tests in GaN, this method's emission peaks were 0.15 to 0.9 eV too low.", "These numbers aren't settled, and are only for information. Counted from the valence-band top, the runs put the level (+1/0) at 0.29 eV.", "With the Fermi level less than 1.25 eV below the conduction-band bottom its energy is below zero, so it would form until it had pushed the Fermi level back.", "The charge 0 is stable by only 0.16 eV, which is within this method's error, so it may not be stable at all. This Mg has no valence electron left to give once the defect's charge is −1, so at +1 the further holes are on the host's atoms. Only the nearest neighbours are listed, so longer bonds may be left out. HSE06 often makes so wide a gap too narrow, by a few tenths of an eV or, in the widest, by over 2 eV, so levels may lie further from one edge or both than is given, and one just inside the true gap may be missed. The edges' error also passes into the formation energies of charged states, and of those with a shallow or localised carrier."]}, "run_times": {"this_property": ["Our DFT code, r²SCAN single point, 2 runs (4 atoms): 5 s (100 k-points) and 6 s (432 k-points) on 4 vCPUs (AMD EPYC).", "Our DFT code, r²SCAN single point with band energies, 3 runs (4 atoms): from 5 s (100 k-points, bands at 8 k-points) to 6 s (196 k-points, bands at 4 k-points) on 4 vCPUs (AMD EPYC), summing to 17 s.", "Our DFT code, HSE06 single point (4 atoms, 100 k-points): 11 s on 16 vCPUs (AMD EPYC).", "Our DFT code, r²SCAN DFPT Γ-point phonons, permittivity and Born charges with their ground state (4 atoms, 100 k-points, 240-point k-mesh for the field's response in a reduced basis, 1,400-point k-mesh for the sum of the electric susceptibility): 2.7 min on 4 vCPUs (AMD EPYC).", "pydefect, finite-size charge corrections, 12 runs: 2 s each on 4 vCPUs (AMD EPYC), summing to 24 s.", "Its runs, timed or not, include those on the perfect crystal, and any on an element, but not those behind its hull of competing phases."]}}